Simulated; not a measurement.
{"formula": "Mo2MnB2", "space_group": "Immm", "property": "orbital make-up of the electronic states", "method": {"name": "r²SCAN, with Löwdin's projections of the states", "program": "our DFT code", "known_error": "In our tests on 61 crystals, our DFT code and VASP agreed within 0.05 eV on a centre and 1 point on a share nine times in ten, but another choice of orbitals often changes a share by 10 to 60% of itself, and typically moves a centre by 0.1 eV, or by 0.3 for an early metal's d and 0.7 for a metal's p."}, "notes": ["Our DFT code projects the states on free atoms' orbitals, made orthogonal by Löwdin's method, and our own script averages over energy, so counts and shares are approximate.", "A shell's centre is the mean energy of the middle 80% of its filled states, over all its element's atoms, and its marks are the means around their 10% and 90% points. Its count includes its share of the bonds, so a formally empty shell has one too.", "Energies are from the Fermi level, and states are counted down to −12 eV, or −17 for Mo 4d and B 2p. A shell may have gaps between its marks, so its centre is a mean and needn't be a level. Weight in a distant band can pull a mark far out, and the centre too.", "Densities of states are of both spins, and are converged to about 5%, except beside narrow peaks and in dips. Those at the Fermi level are averaged over about 0.1 eV, so beside a steep edge they take in its tail.", "The rest of the states lies in shells that aren't named, such as most elements' outer s, or in no orbital, as between the atoms. Most metals' empty p shells aren't projected on, so their neighbours' counts and shares take in part of that weight.", "The remaining notes are on the crystal's structure and ground state.", "r²SCAN can give a metal moments that are too large, or that the real one lacks, and can choose the wrong order."], "caution": "The crystal's structure or ground state is in some doubt; see the notes after the results.", "structure": {"cell": {"a": 3.165, "b": 4.711, "c": 7.081}, "sites": [["Mo", "4i", 0, 0, 0.2966], ["Mn", "2b", 0, 0.5, 0.5], ["B", "4g", 0, 0.3074, 0]], "relaxed_in": "r²SCAN", "starting_structure": "a calculated one from the Open Quantum Materials Database"}, "values": {"filled_shells": {"Mo 4d": {"electrons_per_atom": 5.1, "centre_eV": -3.4, "lower_mark_eV": -7.0, "upper_mark_eV": -0.9}, "Mn 3d": {"electrons_per_atom": 5.7, "centre_eV": -2.69, "lower_mark_eV": -5.2, "upper_mark_eV": -0.7}, "B 2p": {"electrons_per_atom": 2.6, "centre_eV": -4.62, "lower_mark_eV": -8.0, "upper_mark_eV": -2.0}}, "states_at_the_fermi_level_per_eV_per_atom": 0.46, "mean_states_per_eV_per_atom_in_ranges_from_the_fermi_level": {"−1.5 to 0 eV": 0.53, "−0.3 to 0 eV": 0.45, "0 to 0.3 eV": 0.49, "0 to 1.5 eV": 0.57}, "shares_at_the_fermi_level_percent": {"Mo 4d": 53, "Mn 3d": 36, "B 2p": 7, "the rest": 4}, "states_at_the_fermi_level_per_eV_per_atom_of_its_element": {"Mo 4d": 0.62, "Mn 3d": 0.83, "B 2p": 0.084}}, "ground_state": {"method": "r²SCAN", "program": "our DFT code", "energy_above_hull_meV_per_atom": 70, "magnetic_order": "ferromagnetic"}, "notes_on_the_results": {"notes": ["Within 1.5 eV of the Fermi level the density of states, per eV and atom and averaged over about 0.1 eV, is highest (0.81) at −1.35 eV. Within 1.5 eV of the Fermi level it is lowest (0.33) at −0.45 eV.", "The remaining notes are on the crystal's structure and ground state.", "The crystal lies 70 meV per atom above another structure of this formula, one from the Materials Project in space group P4/mbm."]}, "run_times": {"this_property": ["Our DFT code, r²SCAN single point with density of states (5 atoms, 13×13×13 k-mesh, 25×25×25 k-mesh for the density of states, spin-polarised): 53 s on 16 vCPUs (AMD EPYC)."]}}